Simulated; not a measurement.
{"fragment": "Al(CH3)3Cl", "formula": "AlC3H9Cl", "face": "Co(0001)", "about": "Part of a network of reactions for the thermal atomic layer deposition of Co on itself. The slab was cut from the crystal at rev-vdW-DF2's lattice (a = 2.478, c = 4.003 Å), and is 6.0 Å thick, with its lowest 50% of atoms held. It's a magnet in rev-vdW-DF2, with up to 1.7 μB on an atom, and the learned potentials that proposed its structures take no spin. In rev-vdW-DF2's tests of this slab with Cl, CO and an adatom, a finer k-mesh than the energies' moved an energy of adsorption by up to 0.02 eV (1.2%), a wider cell (where the site was the same) by 0.01 eV (0.7%), and more held layers by 0.02 eV (0.9%), where the percentages are of those energies' mean size. r²SCAN+rVV10 makes the clean slab a stronger magnet than rev-vdW-DF2 does (1.80 μB an atom against 1.67), and can stand apart on it: counted from CH₄ and H₂, it puts a C atom 0.67 eV higher, against at most 0.13 on the pure metals without spin.", "method": "Plane-wave PAW DFT. rev-vdW-DF2 made the structures and vibrations, from starts that learned potentials proposed, and r²SCAN+rVV10, optB88-vdW and RPBE are single points on those structures. optB88-vdW is close kin to rev-vdW-DF2, so their agreement shows little, and RPBE has no dispersion, so it binds large fragments too weakly. A star marks what is adsorbed. Each fragment is alone in its cell on a clean face, where a film that grows is crowded and rough. Energies are electronic, with no zero-point energy unless they say so. The slab is Co64, with its lowest 32 atoms held, in a cell of 0.85 nm² by 25 Å, with a dipole correction. Its k-mesh is 2×2 shifted for structures and 3×3 shifted for energies, which are extrapolated from a Gaussian smearing of 0.2 eV. Each energy had a search for lower electronic states. rev-vdW-DF2's also tested for a magnet, and the other methods have spin only where it found one. Free molecules and solids were relaxed in rev-vdW-DF2 too, in cells and meshes of their own, and each method has one cutoff for them and the slab. Atoms count as bonded within 1.22 times the sum of their covalent radii plus 0.1 Å, and hollows of different stacking aren't told apart. Wavenumbers are with the slab held still, so by the reduced mass the stretch of a bond to one of its atoms is too low, by up to about half where that atom is much the lighter.", "search": "The learned potential PET-MAD relaxed 112 starts, which were made by docking it at random sites. It then tried 96 changes to the lowest. Another learned potential relaxed 144 more starts. DFT relaxed 6 of the proposed structures.", "known_errors": ["Against 9 binding energies of H, O and small molecules on Ru, Rh and Ir, derived from measurements, the mean absolute error was 0.33 eV (29% of the mean size) in rev-vdW-DF2, 0.49 (43%) in r²SCAN+rVV10, 0.33 (29%) in optB88-vdW and 0.29 (25%) in RPBE. In rev-vdW-DF2, all of them were too strong. RPBE's error is mostly that of NH₃ and two alkanes, which it binds too weakly or not at all. In rev-vdW-DF2, 7 differences between them of over 0.2 eV (0.61 on average) were 25% off, and 100% had the right sign. So rev-vdW-DF2 missed our pass mark (0.2 eV and 25%, with differences under 50% off and 85% right in sign). Trends between faces are barely tested. No measured case had a halogen, a precursor or a large ligand, or was on Mo or a compound.", "In all 26 whole reactions that were checked against tabulated enthalpies (of metal halides, carbonyls and RuO₄), all four methods put the way from the gaseous precursor to the film too far uphill, by a mean 1.6 to 1.9 eV a molecule (47% to 57% of the mean size). Their spread doesn't show this error, and how it's shared among the steps is unknown.", "A random 75 early fragments were searched again, about three times as hard and from another seed. In rev-vdW-DF2 that found a state over 0.1 eV lower (3% of a mean formation energy) in 6 of them, by at most 0.8 eV. The larger ones among them had had about 50 to 65 starts on PET-MAD, where later ones have 112."], "first_starts_that_became_something_else_on_PET-MAD": {"Al(CH3)* + 2 CH3* + Cl*": 35, "Al(CH3)2Cl* + CH3*": 33, "Al(CH3)Cl* + 2 CH3*": 7, "AlCl* + 3 CH3*": 6, "others": 8}, "formation_energy_eV": {"reaction": "Al(solid) + 3 CH4(g) + HCl(g) → Al(CH3)3Cl* + 2 H2(g)", "rev-vdW-DF2": -0.82, "r²SCAN+rVV10": -1.0, "optB88-vdW": -0.83, "RPBE": 1.41, "range": "2.41 eV, 237% of their mean size (0.18 eV without RPBE)", "signs": "differ, but only by RPBE's"}, "in_rev-vdW-DF2": {"bonded": "Al to 4 Co; C to 3 Co (×2); H to 1 Co (×2); Cl to 1 Co", "bonds_to_the_slab_Å": {"Al1–Co(s)": [2.38, 2.39, 2.91, 2.95], "C2–Co(s)": [2.11, 2.14, 2.2], "H4–Co(s)": [1.82], "C10–Co(s)": [2.12, 2.15, 2.31], "H12–Co(s)": [1.79], "Cl14–Co(s)": [2.49]}, "own_bonds_Å": {"C2–H4": 1.15, "C2–H5": 1.14, "Al1–C6": 1.97, "C10–H12": 1.16, "Al1–Cl14": 2.28}, "bader_charge_e": -0.24, "bader_charges_e": {"Al1": 2.06, "C2": -0.44, "C6": -0.71, "C10": -0.44, "Cl14": -0.74}, "work_function_eV": {"clean": 5.21, "with_it": 4.53}, "d_band_centre_of_the_bonded_atoms_when_clean_eV": -1.39, "moment_of_the_cell_μB": {"clean": 106.89, "with_it": 105.16}, "largest_move_of_a_slab_atom_Å": 0.1, "wavenumbers_cm-1": "55 65 80 93 105 129 136 145 205 225 234 253 328 331 349 354 382 595 611 627 660 668 752 765 1183 1189 1216 1324 1358 1399 1404 1439 1443 2388 2438 2537 2691 2850 2864 2931 3003 3010", "poses_and_their_eV_above_it_on_the_structures_mesh": [["Al to 4 Co; C to 3 Co (×2); H to 1 Co (×2); Cl to 1 Co", 0.0], ["Al to 3 Co; C to 2 Co (×2); H to 1 Co (×2); Cl to 1 Co", 0.0], ["C to 3 Co; Cl to 1 Co", 0.64]], "structure_Å": "Al1 0.00 0.00 2.04; C2 -1.88 -1.87 1.63; H3 -1.36 -1.68 2.60; H4 -2.04 -3.00 1.79; H5 -2.89 -1.40 1.85; C6 0.88 -0.69 3.66; H7 1.97 -0.64 3.54; H8 0.60 -0.11 4.56; H9 0.62 -1.74 3.84; C10 1.74 1.92 1.68; H11 1.12 1.85 2.61; H12 1.96 3.05 1.77; H13 2.70 1.43 2.00; Cl14 -1.76 1.35 2.56; Co(s) -0.67 -1.14 0.06; Co(s) -1.86 1.11 0.09; Co(s) 1.82 -1.10 0.00; Co(s) 0.68 1.10 0.04; Co(s) -3.14 -1.08 0.01; Co(s) -1.86 -3.24 -0.01; Co(s) 3.10 1.05 0.03; Co(s) 1.83 3.23 -0.01"}, "doubts": ["Some of these results are doubtful; see the notes after them."], "notes_on_the_results": {"doubts": ["In DFT 2 of its 6 starts didn't stay whole, and the lowest of those became Al(CH3)2Cl* + CH3*, so this minimum may be a high and short-lived one, whose energy is no guide to how strongly the face binds it."]}, "run_times": ["a search for a fragment's poses with the learned potential PET-MAD (78 atoms): 826 s on 16 vCPUs (Intel Xeon).", "relaxations with a learned potential, and not DFT (78 atoms): 35 s on one shared H100.", "rev-vdW-DF2 relaxation of a slab, 7 runs (64 to 78 atoms): 82 to 1,271 s each on 16 vCPUs (AMD EPYC, Intel Xeon).", "rev-vdW-DF2 single point on a slab, with a search for lower electronic states, 4 runs (64 to 78 atoms): 125 to 693 s each on 16 vCPUs (AMD EPYC, Intel Xeon).", "r²SCAN+rVV10 single point on a slab, with a search for lower electronic states, 2 runs (64 to 78 atoms): 301 to 459 s each on 16 vCPUs (AMD EPYC, Intel Xeon).", "optB88-vdW single point on a slab, with a search for lower electronic states, 2 runs (64 to 78 atoms): 136 to 214 s each on 16 vCPUs (AMD EPYC).", "RPBE single point on a slab, with a search for lower electronic states, 2 runs (64 to 78 atoms): 103 to 267 s each on 16 vCPUs (AMD EPYC, Intel Xeon).", "rev-vdW-DF2 force constants of an adsorbate by finite differences in the DFT code, 3 runs (78 atoms): 520 to 1,903 s each on 16 vCPUs (AMD EPYC, Intel Xeon)."]}